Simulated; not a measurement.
{"formula": "YNi", "space_group": "Pnma", "property": "a structure, formation energy and energy above competing phases from up to four learned potentials", "method": {"name": "a look by learned potentials, starting from the crystal as relaxed in r²SCAN", "program": "UPET 0.3.1; MACE 0.3.16; ASE 3.30", "run_in": "the learned potential PET-OMATPES", "as_run": ["Learned potentials relaxed the crystal again, with its symmetry kept, so the structure and all values here come from their relaxations and not from DFT's. They give no moments and no gap. This is PET-OMATPES's structure."], "in_general": "Up to four learned potentials, and not DFT, relax the crystal, its elements and its likeliest competing phases: PET-MAD 1.6 and PET-OMATPES, which learned r²SCAN, and PET-OMat and MACE-MPA-0, which learned PBE. The first that suits it gives the values. None has dispersion or tells magnetic orders apart. For nine in ten dense, nonmagnetic crystals, volume was within 1% of r²SCAN's, and energy above competing phases within 25 meV per atom. ASE relaxes each structure, and our own scripts compare their energies. A gas is taken as a solid, with a fixed correction to r²SCAN's gas in the potentials that learned that functional."}, "notes": ["potential | learned from | space group | volume (Å³ per atom) | formation energy (eV per atom) | height above the lowest mixture (meV per atom) | height above the formula's lowest other listed structure (meV per atom)", "Fixed settings of the potentials' relaxations of a crystal and its competing phases, unless a run says otherwise: BFGS moves the atoms and the cell together, in steps of up to 0.15 Å, until the forces are under 0.003 eV/Å or ten energies in a row lie within 0.04 meV per atom. It stops after 300 steps, or fewer in a cell of over 20 atoms, and has then settled only if its energy moved by under 2 meV per atom in the last fifth of those steps."], "structure": {"cell": {"a": 7.184, "b": 4.072, "c": 5.493}, "sites": [["Y", "4c", 0.1803, 0.25, 0.1322], ["Ni", "4c", 0.035, 0.25, 0.6182]], "relaxed_in": "r²SCAN", "starting_structure": "a measured one from the Crystallography Open Database"}, "values": {"volume_in_a_learned_potential_at_its_own_relaxed_structure_in_Å³_per_atom": 20.09, "formation_energy_in_a_learned_potential_at_its_own_relaxed_structures_in_eV_per_atom": -0.384, "energy_above_competing_phases_in_a_learned_potential_at_its_own_relaxed_structures_in_meV_per_atom": -19}, "notes_on_the_results": {"notes": ["Learned potentials relaxed the crystal again, with its symmetry kept, so the structure and all values here come from their relaxations and not from DFT's. They give no moments and no gap. This is PET-OMATPES's structure.", "Relaxed YNi: space group Pnma, 8 atoms in the primitive cell, 20.09 Å³ per atom, 6.10 g/cm³", "{\"group\": \"Pnma\", \"cell\": {\"a\": 7.192, \"b\": 4.082, \"c\": 5.474}, \"sites\": [[\"Y\", \"4c\", 0.1804, 0.25, 0.1308], [\"Ni\", \"4c\", 0.034, 0.25, 0.6177]]}", "Neighbours: Y has 7 Ni at 2.87 to 3.00 Å and 6 Y (4 at 3.56 and 2 at 3.60 Å). Ni has 2 Ni at 2.46 Å (112° apart) and 7 Y at 2.87 to 3.00 Å.", "PET-OMATPES | r²SCAN | Pnma | 20.09 | −0.384 | −19 | 4", "PET-OMat | PBE | Pnma | 20.16 | −0.443 | −32 | 0", "MACE-MPA-0 | PBE | Pnma | 20.28 | −0.431 | −31 | 3", "Each potential's energies are on its own scale. It relaxed the elements too, and the listed phases that were likeliest to compete: 12 compounds of other formulas and 2 other structures of this formula. In PET-OMATPES the energy above these competing phases is −19 meV per atom, which is the height above the mixture. The crystal lies within 5 meV per atom of the lowest other listed structure in that potential, which counts as a tie.", "PET-MAD is left out, since it learned from calculations without spin. Given the above, the following numbers count as no result, and can be far off. PET-MAD gave a volume of 20.04 Å³ per atom, a formation energy of −0.447 eV per atom, a height of −21 meV per atom above the lowest mixture and a height of 6 meV per atom above the formula's lowest other listed structure.", "In PET-OMATPES and PET-MAD, the lowest mixture is 69% Y₅Ni₆ (from Alexandria, space group Cmmm) and 31% Y₃Ni₂ (structure by analogy, space group C2/m), by atoms. In PET-OMat and MACE-MPA-0, it is 69% Y₅Ni₆ (from Alexandria, space group Cmmm) and 31% Y₃Ni₂ (from the Materials Project, space group P4_12_12), by atoms. In PET-OMATPES, MACE-MPA-0 and PET-MAD, the formula's lowest other listed structure is YNi (structure by analogy, space group Cmcm). In PET-OMat, it is YNi (space group Pnma).", "Relaxing the crystal took 18 steps in PET-OMATPES (from PET-OMat's result), 14 steps in PET-OMat and 22 steps in MACE-MPA-0."]}, "run_times": {"this_calculation": ["The learned potentials MACE-MPA-0, PET-MAD, PET-OMat and PET-OMATPES, relaxation in each, 19 runs: from 20 s (2 atoms) to 87 s (80 atoms) on 4 vCPUs (AMD EPYC), summing to 11 min."]}}